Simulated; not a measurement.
{"formula": "Ba2ZnMoO6", "space_group": "Fm-3m", "property": "point defect", "of": {"defect": "interstitial H"}, "method": {"name": "r²SCAN supercell at one k-point, searched from several starting structures in PBEsol, corrected for its size, and set against HSE06's band edges", "program": "VASP 6.6.1, with our DFT code for the band edges and the permittivity, and pydefect 0.10.1 for the correction", "known_error": "This sort of defect wasn't checked systematically, but donors' levels deeper than 0.1 eV were 0.4 eV from measured ones on average, and anion vacancies' 0.6 eV; formation energies were 0.5 eV off for Schottky and Frenkel pairs, nearly all in halides, and a like calculation of neutral oxygen vacancies was 0.8 eV off."}, "notes": ["Charges from +1 to −1 were calculated, in a supercell of 60 atoms whose images lie 9.9 Å apart. There, at one mean-value k-point, away from Γ, VASP relaxed nine defect structures with PBEsol, and then, with r²SCAN, the best at each charge that the defect held. A relaxation stops, often at its first step in the second functional, once it is predicted to gain under 4 meV more in the first or 8 meV in the second, and that gain is counted. One that runs out of steps may have up to 50 meV left. The size correction (after Kumagai and Oba) uses a static permittivity of 39.", "Only its likeliest places were calculated, so a lower one may have been missed. Only the nearest neighbours are listed, so longer bonds may be left out. In such a compound of Mo, HSE06's gap may be too wide as well as too narrow, and the levels' depths err with it. The edges' error also passes into the formation energies of charged states, and of those with a shallow or localised carrier.", "The remaining notes are on the crystal's structure and ground state.", "The gap in r²SCAN is typically 20 to 30% too narrow, by our tests."], "caution": "Some of these results are doubtful; see the notes after them.", "structure": {"cell": {"a": 8.111}, "sites": [["Ba", "8c", 0.25, 0.25, 0.25], ["Zn", "4a", 0, 0, 0], ["Mo", "4b", 0.5, 0.5, 0.5], ["O", "24e", 0.2626, 0, 0]], "relaxed_in": "r²SCAN", "starting_structure": "a calculated one from the Materials Cloud three-dimensional crystals database, as copied in the data set Massive Atomic Diversity"}, "values": {"host_band_gap_eV": 3.62, "stable_charges": [1, 0], "further_charges_may_be_stable": true, "transition_levels": [{"charges": "+1/0", "above_valence_band_eV": 2.97, "below_conduction_band_eV": 0.66, "kind": "electron localised at the defect"}], "formation_energy_with_fermi_level_at_valence_band_top_eV": {"+1": -1.73, "0": 1.24}, "formation_energy_with_fermi_level_in_mid_gap_eV": 0.08, "growth_for_these_energies": {"favours_the_defect": "most", "chemical_potentials_from_elements_at_0_K_eV": {"H": -0.71}, "in_equilibrium_with": ["H₂ gas at 1000 K and 1 bar"]}, "unpaired_electrons": {"+1": 0, "0": 1}, "capture_of_a_carrier": {"charge_before": 0, "captures": "hole", "zero_phonon_line_eV": 2.97, "relaxation_energy_eV": 0.82, "mean_phonon_energy_meV": 73, "huang_rhys_factor": 11.1, "classical_barrier_to_nonradiative_capture_eV": 1.42, "emission_peak_if_radiative_eV": 2.15, "emission_width_at_300_K_eV": 0.61}}, "ground_state": {"method": "r²SCAN", "program": "our DFT code", "energy_above_hull_meV_per_atom": 0, "magnetic_order": "none"}, "notes_on_the_results": {"notes": ["Aligned by the mean electrostatic potential, HSE06's valence-band top lies 0.79 eV below r²SCAN's, and its conduction-band bottom 0.24 eV above r²SCAN's, whose gap is 2.59 eV with the supercell's settings. Unless it is said below, a deep level stays put while those edges move, so its depth changes by that edge's shift.", "At the level (+1/0) the electron is localised on a single Mo (one with 6 O neighbours). Its energy is taken from the orbital that it fills, in the distorted cell with that orbital empty, since r²SCAN would spread it out, and moves with the conduction-band bottom from r²SCAN to HSE06. It isn't known whether the defect can turn negative, since no starting structure put a second electron into the first one's distortion.", "At a charge of +1, it has 1 O at 0.98 Å. At a charge of 0 the defect has the localised electron. 69% of its orbital is on one Mo, with 23% in all on three O nearby. The Mo's 6 bonds to O, of 1.82 to 2.21 Å, lengthen by between 0.00 and 0.09 Å.", "At a charge of 0 the defect can capture a hole from the valence-band top, which frees 2.97 eV. The atoms then move, by 1.8 amu^½ Å in mass-weighted distance, and give 0.82 eV to phonons, so the emission peaks at 2.15 eV. Of that relaxation, 0.34 eV is the correction for the cell's size, mostly for the ions' polarisation beyond it. The motion and its forces are only those within the cell. By the forces that set off that motion, the phonons' mean energy is 73 meV, and so the Huang–Rhys factor is 11. That makes the band 0.58 eV wide at half its height in the cold, and 0.61 eV at 300 K. The two states' parabolas cross 1.4 eV up, which is the classical barrier to capture without light. Any error in HSE06's gap passes into these energies. Stiff modes rule the phonons' mean energy, so the Huang–Rhys factor is a lower bound. The hole is taken from its band's edge, though by this method it first traps itself in this crystal, by 0.49 eV, which would lower the zero-phonon line by as much. In our tests in GaN, this method's emission peaks were 0.15 to 0.9 eV too low.", "By this method an electron also traps itself in the perfect crystal, by 0.36 eV, so no more than the rest of its depth binds it to the defect.", "With the Fermi level at the valence-band top, the formation energy is 6.56 eV at a charge of −1. By these runs that charge is never stable, and in a larger cell the defect may not keep it.", "H₂ is taken as no richer than at 1000 K and 1 bar, and all else is at 0 K. Steam and hydrogen's other gaseous compounds are counted only as solids at 0 K, so in a crystal that hydrogen reduces easily the true formation energy is higher. With the Fermi level less than 1.73 eV above the valence-band top its energy is below zero, so it would form until it had pushed the Fermi level back."]}, "run_times": {"this_property": ["Our DFT code, r²SCAN single point (10 atoms, 4×4×4 k-mesh): 4 s on 4 vCPUs (Intel Xeon 6975P-C).", "Our DFT code, HSE06 single point with band energies (10 atoms, 4×4×4 k-mesh, bands at 2 k-points): 24 s on 16 vCPUs (AMD EPYC).", "Our DFT code, r²SCAN single point with band energies (10 atoms, 5×5×5 k-mesh, bands at 4 k-points): 4 s on 4 vCPUs (AMD EPYC).", "Our DFT code, r²SCAN DFPT Γ-point phonons, permittivity and Born charges with their ground state (10 atoms, 5×5×5 k-mesh, further k-points of its own for the field's response): 19 s on 16 vCPUs (AMD EPYC).", "pydefect, finite-size charge corrections, 15 runs: 2 s each on 4 vCPUs, summing to 30 s.", "Its runs, timed or not, include those on the perfect crystal, and any on an element, but not those behind its hull of competing phases."]}}